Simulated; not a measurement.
{"material": "amorphous Mo₄₁B₄₀W₁₉", "nominal_atomic_percent": {"B": 40.0, "Mo": 41.0, "W": 19.0}, "how_its_cells_were_made": "The learned potential PET-MAD-S 1.6 cooled 6 melts of about 100 atoms (starting temperature 4100 to 4500 K) at 110 to 120 K/ps, with its pressure corrected to DFT's, to 45% of their starting temperature, and then to 300 K in a few ps. VASP, in r²SCAN at one k-point, without spin, then relaxed each glass's atoms and volume at 0 K. So fast a quench leaves more disorder than a real glass has, and the composition may really crystallise or unmix.", "cell": "Number 3 of 5. One cell's values scatter about the glass's.", "atoms_in_the_cell": {"B": 40, "Mo": 41, "W": 19}, "structure": {"method": "A learned potential's quench, relaxed in r²SCAN by VASP.", "cubic_cell_side_angstrom": 10.632, "positions_angstrom": {"B": [[8.21, 4.53, 5.15], [6.87, 3.23, 5.47], [1.01, 2.81, 9.17], [3.33, 4.46, 6.8], [3.95, 2.03, 0.01], [2.62, 9.3, 8.99], [8.21, 0.69, 7.08], [5.5, 9.64, 7.31], [3.14, 5.07, 10.47], [6.43, 5.2, 1.28], [2.58, 1.72, 3.87], [8.45, 1.56, 10.03], [7.07, 1.54, 5.99], [7.92, 3.07, 10.6], [4.92, 4.7, 7.86], [6.03, 2.43, 2.37], [5.62, 6.17, 8.58], [2.28, 6.23, 3.02], [9.71, 5.83, 10.32], [8.33, 8.52, 9.49], [3.62, 4.42, 5.09], [0.02, 10.0, 3.52], [2.98, 5.41, 1.61], [0.51, 1.68, 6.46], [0.11, 6.12, 6.34], [4.39, 8.44, 1.06], [10.58, 9.57, 1.81], [6.87, 3.46, 1.26], [8.54, 8.62, 5.68], [9.32, 5.11, 6.48], [9.25, 6.76, 3.0], [2.05, 8.4, 5.71], [7.48, 10.56, 1.91], [1.66, 1.73, 7.93], [5.67, 7.76, 4.4], [9.06, 3.53, 3.74], [5.95, 0.66, 7.02], [5.05, 1.76, 9.22], [0.33, 7.03, 10.06], [10.56, 3.6, 2.45]], "Mo": [[2.37, 9.58, 1.7], [1.88, 0.81, 10.05], [5.93, 4.08, 9.75], [0.3, 2.3, 4.33], [2.1, 3.25, 0.75], [7.24, 2.24, 8.35], [0.83, 1.17, 2.11], [4.38, 0.42, 5.22], [8.67, 9.22, 3.18], [5.15, 2.8, 6.87], [10.05, 1.32, 8.42], [7.22, 4.96, 7.3], [6.4, 1.32, 0.48], [2.23, 3.91, 3.36], [9.05, 4.11, 8.97], [1.41, 10.2, 7.11], [4.1, 8.24, 6.37], [2.22, 6.11, 5.43], [4.51, 5.74, 3.31], [9.5, 6.68, 8.19], [0.33, 9.19, 9.64], [0.73, 7.82, 2.98], [8.6, 2.04, 2.18], [9.12, 10.43, 0.39], [3.43, 8.22, 3.78], [4.8, 2.88, 4.19], [9.24, 9.43, 7.64], [6.97, 6.97, 2.46], [9.41, 7.7, 0.9], [10.36, 5.23, 4.26], [6.97, 7.76, 7.46], [4.28, 10.38, 10.54], [3.83, 1.23, 2.2], [7.41, 6.42, 10.01], [8.71, 4.81, 1.42], [10.27, 2.68, 0.24], [5.09, 5.9, 5.93], [4.85, 6.43, 0.33], [3.24, 3.19, 8.81], [7.75, 6.75, 4.92], [10.54, 8.11, 5.35]], "W": [[0.63, 5.6, 1.44], [4.87, 8.29, 9.07], [3.32, 6.07, 8.36], [6.82, 1.01, 3.74], [6.76, 8.89, 0.55], [6.75, 9.7, 5.49], [1.07, 5.04, 9.5], [6.91, 4.26, 3.39], [4.6, 3.8, 1.4], [9.61, 0.15, 5.39], [6.97, 10.3, 8.88], [2.61, 2.34, 6.0], [3.81, 0.39, 7.93], [5.47, 9.58, 2.77], [1.34, 7.53, 7.75], [9.08, 2.77, 6.27], [2.46, 7.61, 10.61], [1.93, 10.29, 4.48], [0.77, 4.04, 7.07]]}}, "density": {"method": "The volume that VASP's r²SCAN gave after the learned potential's quench.", "known_error": "Against 31 measured amorphous metals it was 3% high on average, and its root-mean-square error in a change was 9%.", "g_per_cm3": 10.9}, "resistivity": {"method": "Calculated by the Kubo–Greenwood formula, in r²SCAN without spin, by our plane-wave PAW DFT code, at 500 eV on a shifted 3×3×3 mesh. The formula's delta function is broadened to a half-width of 0.1 eV at 1/e of its height. The conductivity is averaged over the axes. The structure is VASP's relaxed one, with no thermal motion, so the temperature enters only by the Fermi function. Spin–orbit coupling, localisation beyond the cell, and a real sample's impurities, voids and surfaces are left out.", "known_error": "It narrowly missed our bar on 93 measured amorphous metals with under 40% of Mn, Fe and Co. It was about 10% low on average, and the root-mean-square error of the logarithm was 26% (32% among films), against 53% for one constant. By a split made afterwards, the 71 that are based on transition metals give 21% against 28%, with 83% of clearly different pairs in the right order, where our bar is 85%. All ten that measure over 300 µΩ cm came out at 0.4 to 0.7 of that. Only one of the 93 held nitrogen, and none was a boride or phosphide of an early transition metal.", "at_300_k_microohm_cm": 135.0, "at_other_broadenings_microohm_cm": {"0.05 eV": 152.0, "0.2 eV": 142.0, "0.4 eV": 141.0}, "notes_on_the_results": {"cautions": ["Among the checked alloys that were calculated at 100 to 200 µΩ cm, one constant did as well as this method (22%), so a small difference from another such alloy may not be real."]}}, "density_of_states": {"method": "Our sums over the same levels, in r²SCAN without spin, by our plane-wave PAW DFT code, each broadened by exp(−x²/s²) with s = 0.15 eV, and counting both spins.", "known_error": "It wasn't checked against measurements. A measured Sommerfeld coefficient is larger than the bare one, by the electrons' coupling to vibrations and spins.", "at_the_fermi_level_per_ev_and_atom": 0.47}, "run_times": ["r²SCAN ground state and Kubo–Greenwood sums in our DFT code (100 atoms): 144 s on 16 vCPUs (AMD EPYC)."]}